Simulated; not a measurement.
{"formula": "NaEuCr2O8", "space_group": "I-4m2", "property": "refractive index and optical absorption", "method": {"name": "r²SCAN by independent particles, moved to HSE06's gap, without excitons, local fields, phonons or spin–orbit coupling", "program": "dft", "known_error": "We have no test on magnets, and in our tests on 54 other crystals with direct gaps over 1.2 eV, it missed the refractive index measured below the gap by 3% on average."}, "notes": ["Spin–orbit coupling, which is left out, splits a partly filled f shell, and may change the gap and this spectrum markedly.", "The onsets share the error of HSE06's gap. We have no test on trivalent europium, whose empty 4f level may set the gap, and in our tests on three chalcogenides of divalent europium, whose gaps start from 4f levels, HSE06 was 1 to 1.5 eV narrower than the measured gap.", "The remaining notes are on the crystal's structure and ground state.", "r²SCAN puts Eu's filled 4f levels too high, which narrows the gap of a compound of divalent Eu or closes it, and its volume can be 5% too small. It also binds trivalent Eu too weakly, by about 0.6 eV for each Eu atom beyond its usual error, in our test against measurement.", "Beside the open 4f shell of trivalent Ce, Eu or Yb, the gap in r²SCAN usually opens at the 4f levels, and was 4 to 8 times too narrow in our tests on five oxides.", "r²SCAN can choose the wrong magnetic order, or give one to a crystal that really has none."], "caution": "Some of these results are doubtful; see the notes after them.", "structure": {"cell": {"a": 7.232, "c": 6.256}, "sites": [["Na", "2a", 0, 0, 0], ["Eu", "2c", 0, 0.5, 0.25], ["Cr", "2b", 0, 0, 0.5], ["Cr", "2d", 0, 0.5, 0.75], ["O", "8i", 0.183, 0, 0.6543], ["O", "8i", 0.3232, 0, 0.0859]], "relaxed_in": "r²SCAN", "starting_structure": "a guess, made by putting other elements into another crystal's structure, and relaxing or resizing it with learned potentials"}, "values": {"refractive_index_at_long_wavelengths": 2.0, "electronic_permittivity": 3.98, "refractive_index_at_589_nm": 2.06, "refractive_index_at_589_nm_by_polarisation": {"across c": 2.01, "along c": 2.16}, "birefringence_at_long_wavelengths": 0.136, "birefringence_at_589_nm": 0.16, "abbe_number": 19, "onset_of_direct_absorption_at_1_per_μm_eV": 3.17, "onset_above_band_gap_eV": 0.04, "onset_of_direct_absorption_at_10_per_μm_eV": 3.28, "direct_absorption_at_589_nm_per_μm": 0, "efficiency_of_an_ideal_solar_cell_0.5_μm_thick_by_direct_absorption_percent": 2.9}, "ground_state": {"method": "r²SCAN", "program": "dft", "energy_above_hull_meV_per_atom": 0, "magnetic_order": "antiferromagnetic", "kind_of_order_is_decided_in_this_method": false}, "notes_on_the_results": {"notes": ["Every transition is moved up by 2.50 eV, which makes the least direct gap 3.17 eV, as in HSE06. The band gap in HSE06 is 3.13 eV, and without phonons nothing is absorbed between the two.", "The transition across r²SCAN's least direct gap is forbidden or nearly so: its Kane energy 2|p|²/m is under 0.01 eV. No transition at that point up to 3.0 eV higher has a mean Kane energy of 1 eV.", "The polarisations' onsets lie close together: their spread, from where one reaches 1 per μm to where all do, is 0.01 eV.", "Up to 10 eV, the mean ε₂, smoothed by 0.1 eV, has peaks of 1.0 at 3.4 eV, 0.46 at 4.2 eV, 7.5 at 6.1 eV and 4.4 at 8.1 eV.", "Sunlight (AM1.5G) offers 1.3 mA/cm² above the band gap of 3.13 eV, of which a film 500 nm thick on a mirror, with no reflection at its front, absorbs 1.1. With only the radiative loss of a perfect absorber with that gap, a film's efficiency would be 2.9%. That is as uncertain as the absorption near the edge.", "The shift exceeds the gap that it corrects, so the strength of the absorption near the edge is uncertain. Where that absorption is strong, the index is uncertain too, even at long wavelengths. In a magnet one shift for all transitions is crude, and those within an ion's own shell, which colour many such crystals, are missing. Its magnetic order, with its orbitals, has less symmetry than the given structure, and so adds to any difference between polarisations. Domains, or warmth, would average that part out. r²SCAN misplaces the f levels of Eu, so the transitions from or to them are unreliable.", "The order of its spins splits polarisations that the given structure makes alike, so the spread of the onsets is unsure, and the birefringence may owe something to that order.", "The remaining notes are on the crystal's structure and ground state.", "Its Eu has a moment of about 6 μB, which marks it as trivalent, or nearly so. The real trivalent ion has no moment in its ground state, since its orbital moment, which is left out here, cancels its spin. r²SCAN also puts its one empty majority-spin 4f level at or just above the Fermi level, which closes any real gap or makes it far too narrow.", "The magnetic order is undecided, since the states that were compared may fill their orbitals differently.", "A distortion to a lower symmetry shifts atoms by up to 0.05 Å, which is averaged out in the structure that is given."]}, "run_times": {"this_property": ["HSE06 single point with band energies (24 atoms, 24 k-points, bands at 6 k-points, spin-polarised): 2.1 min on 16 vCPUs (AMD EPYC).", "r²SCAN single point with independent-particle optics (24 atoms, 120 k-points, 60-point k-mesh for the optics, 217 bands, k·p interpolation between the k-points, spin-polarised): 2.3 min on 16 vCPUs (AMD EPYC).", "r²SCAN single point with independent-particle optics (24 atoms, 120 k-points, 1 k-point for the optics, 75 empty bands, spin-polarised): 5.5 min on 16 vCPUs (Intel Xeon).", "Together these used 2.6 vCPU-hours."]}}